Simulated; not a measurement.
{"material": "amorphous SiO₂/largely crystalline HfO₂ with an oxide layer of 50% Dy and 50% V", "family": "dipole layers between amorphous silica and largely crystalline hafnia", "design": {"dopant": "Dy", "codopant": "V", "share": 50}, "added_cations_1e14_per_cm2": {"Dy": 3.63, "V": 3.63}, "method": "Learned potentials made this structure. NEP89 quenched the two films, and PET-MAD relaxed them, and then, with every mass set to 25 u, melted the middle of the stack at 5000 K, held it at 3200 K for 4.5 ps, cooled it to 1400 K in 9 ps and then to 100 K, and relaxed it. r²SCAN in our DFT code at 500 eV (PAW, Γ point, dipole correction) then relaxed it for up to 12 steps, towards 0.12 eV/Å. Atoms tagged 0 stayed where the potentials put them, and those tagged 2 moved as one body. The undoped stacks' and crystalline oxides' values were calculated beforehand in our DFT code, with the same PAW files. A threshold shift is the vacuum step of a blank, which is the same stack with a layer of HfO₂, less this stack's. The learned potential is poor for open 4f shells, so it melted Y in place of Dy, and only the DFT relaxation tells the two apart. There Dy is trivalent, with its 4f electrons held in the core, so their levels are left out of the gap.", "check_against_measurements": "This method missed its check: for six elements, differences between mean shifts were 0.32 V off, where 0.25 was allowed and predicting no change gives 0.44. That supports a large change's direction, and not its size. The other quantities are unchecked. Measured with Dy alone, in other stacks: about −0.25 V from a 1 nm cap, of which an unknown share reached the interface (Van Elshocht et al., Journal of Vacuum Science and Technology B 27, 209, 2009). No measured shift was compared for V.", "limits": "There is no silicon channel, gate metal or fixed charge, and the layer was put at the interface by hand. The potentials have no explicit long-range electrostatics. PET-MAD's energies favour large dipoles more than r²SCAN's do, so it probably exaggerates differences between layers. The slab's free faces can set its gap. The melt's height is fixed by an assumed volume for each oxide, which the added thickness mostly repeats.", "note": "This is one small glass. Its step scatters from glass to glass by 0.6 to 1.2 V, depending on the layer, so only the mean of many is a prediction. A state's shares are as our DFT code divides it among the atoms, and another division would give other shares.", "caution": "Some of these results are doubtful; see the notes after them.", "zero_of_the_shifts": "The blank only adds HfO₂ to HfO₂, which should shift nothing, yet its vacuum step lies 0.26 ± 0.05 V from that of the stack with no layer, for an unknown cause. So the zero of these shifts is unsure by about that much, and those from the blank were mostly more negative than the measured ones.", "threshold_shift_of_all_cells_V": {"mean": -0.297, "standard_error": 0.083, "cells": 126, "mean_from_the_stack_with_no_layer": -0.037}, "r2SCAN": {"vacuum_step_hafnia_less_silica_eV": -1.003, "slab_gap_eV": 2.669, "highest_filled_state_shares": {"O": 0.92, "Si": 0.0, "Hf": 0.05, "V": 0.0, "Dy": 0.02}, "lowest_empty_state_shares": {"O": 0.29, "Si": 0.0, "Hf": 0.01, "V": 0.69, "Dy": 0.01}, "threshold_shift_V": -0.013, "largest_force_left_eV_per_angstrom": 0.09, "dopants": {"Dy": {"effective_coordination_number": 4.53, "oxygen_bond_angstrom": 2.209, "share_of_its_oxygens_on_Si": 0.26, "share_of_its_oxygens_on_Hf": 0.37}, "V": {"effective_coordination_number": 3.76, "oxygen_bond_angstrom": 1.703, "share_of_its_oxygens_on_Si": 0.0, "share_of_its_oxygens_on_Hf": 0.47}}, "Si_O_Si_bridges": 46, "oxygens_on_one_Si": 4, "O_O_bonds": 0}, "structure_from_the_learned_potentials": {"cell_angstrom": [10.5, 10.5, 30.0], "elements": "O Si O O O Si Si Si Si O O Si O O O O Si O O O O O O Si O Si O O O O O Si O O O O Si O O Si O O Si O Si Si O O O Si Si Si Si O Si Si O Si O O O Si Si O O O O O O O O O O Hf O O O Hf Hf Hf O O O Hf O O O O Hf Hf Hf Hf O Hf Hf O O O O O Hf Hf O O O Hf Hf Hf O O O O O O O Hf O O O O O O O Hf O O Hf Hf Hf O O Hf O O O O Hf O O O O O O Hf V V O O O O O V Dy O Dy Dy O O O O Dy O O O O O V O", "tags": "100111011111110000011000110101110111101010111000010100011101000001110001222211122121211111112122112221212221222211121112211212122111221122112212111111111111111111111111", "positions_angstrom": [[4.545, 9.925, 12.173], [4.524, 10.298, 5.988], [1.972, 4.996, 6.534], [3.273, 10.496, 9.996], [4.537, 5.973, 10.385], [3.342, 2.926, 12.45], [3.104, 3.962, 7.104], [9.6, 5.076, 13.429], [5.771, 9.205, 11.377], [0.081, 7.519, 10.991], [8.131, 5.835, 13.477], [0.613, 9.05, 11.34], [2.699, 1.439, 12.155], [7.431, 3.176, 10.653], [4.598, 0.019, 7.626], [3.506, 0.895, 5.324], [0.924, 6.164, 6.999], [7.426, 4.479, 6.381], [9.435, 8.549, 8.698], [0.403, 5.998, 13.123], [7.14, 9.96, 11.765], [1.912, 10.171, 6.929], [0.801, 6.593, 8.568], [9.848, 1.529, 6.332], [9.704, 4.343, 14.825], [6.814, 4.88, 13.761], [3.828, 8.836, 5.764], [8.705, 1.505, 12.27], [4.62, 3.964, 6.437], [2.245, 4.006, 13.065], [3.799, 3.482, 10.974], [0.222, 7.854, 9.383], [3.237, 8.404, 8.282], [4.459, 2.777, 13.571], [5.961, 7.689, 11.809], [2.794, 6.699, 13.251], [3.133, 10.494, 11.62], [7.57, 10.186, 7.581], [5.469, 10.041, 17.526], [2.565, 8.672, 6.808], [9.855, 9.766, 12.05], [9.697, 3.078, 6.739], [8.253, 3.03, 12.028], [7.131, 5.773, 10.455], [5.816, 6.178, 11.336], [2.15, 1.126, 6.207], [9.974, 0.565, 7.645], [9.91, 5.659, 6.615], [6.497, 2.114, 6.968], [3.398, 4.842, 10.171], [7.138, 0.727, 6.397], [8.578, 0.101, 11.489], [8.919, 4.444, 7.087], [8.658, 4.427, 8.705], [4.135, 9.626, 8.91], [7.328, 4.419, 9.61], [5.448, 9.193, 9.768], [1.916, 5.555, 12.575], [6.092, 4.233, 8.583], [1.008, 9.282, 9.763], [2.488, 2.455, 7.103], [8.942, 10.105, 8.463], [6.124, 3.7, 7.04], [1.508, 7.546, 6.325], [8.492, 1.073, 5.553], [5.704, 5.217, 12.634], [8.732, 0.3, 9.9], [7.376, 3.329, 13.382], [3.309, 4.565, 8.569], [6.03, 0.002, 5.452], [0.724, 1.404, 5.475], [2.07, 5.432, 10.928], [3.637, 2.717, 22.858], [5.387, 3.833, 23.139], [0.14, 5.244, 22.657], [5.38, 5.204, 24.608], [1.893, 9.328, 21.028], [8.75, 2.996, 19.13], [7.238, 0.1, 20.535], [7.14, 1.25, 24.248], [7.138, 10.494, 22.666], [5.488, 9.357, 20.886], [1.886, 10.454, 24.62], [7.077, 5.533, 20.564], [7.135, 7.968, 22.849], [1.748, 1.324, 20.597], [6.35, 4.646, 15.287], [3.677, 1.514, 19.042], [3.678, 0.112, 20.495], [5.31, 2.776, 19.392], [0.142, 5.374, 20.536], [3.594, 5.426, 20.53], [3.626, 5.244, 22.657], [1.967, 2.77, 19.149], [8.891, 3.832, 23.142], [8.884, 5.207, 24.609], [1.921, 4.057, 20.952], [8.921, 6.565, 20.651], [8.893, 10.455, 24.618], [5.388, 10.455, 24.622], [5.385, 9.085, 23.149], [5.594, 8.216, 18.945], [3.634, 10.493, 22.665], [3.724, 8.406, 15.41], [0.14, 2.717, 22.86], [3.631, 6.495, 24.242], [1.888, 3.835, 23.145], [0.133, 0.08, 20.549], [0.139, 10.495, 22.661], [0.134, 7.969, 22.852], [5.391, 2.397, 24.668], [1.88, 7.648, 24.672], [7.073, 1.471, 18.801], [0.299, 6.646, 18.97], [5.359, 4.133, 21.037], [3.639, 1.248, 24.248], [5.183, 6.669, 20.358], [8.905, 9.411, 21.094], [0.105, 3.801, 19.198], [1.89, 2.397, 24.676], [5.385, 7.645, 24.67], [9.512, 4.036, 12.131], [0.883, 1.408, 18.009], [7.132, 6.498, 24.238], [3.61, 9.016, 19.15], [7.13, 5.243, 22.653], [9.019, 7.81, 18.928], [8.886, 9.085, 23.145], [0.14, 1.246, 24.249], [0.158, 9.211, 19.059], [3.717, 4.013, 19.074], [1.815, 7.998, 19.413], [7.142, 2.718, 22.855], [8.881, 7.647, 24.669], [5.477, 1.345, 20.794], [5.945, 7.213, 14.484], [1.883, 9.085, 23.146], [3.633, 7.968, 22.858], [5.581, 7.188, 17.133], [8.899, 7.151, 17.122], [1.884, 5.205, 24.619], [8.889, 2.398, 24.675], [8.757, 4.083, 20.954], [0.133, 6.499, 24.242], [2.393, 5.667, 16.998], [4.789, 7.124, 15.579], [2.754, 1.592, 15.9], [8.59, 3.45, 17.203], [7.34, 0.838, 15.932], [2.962, 6.456, 18.478], [1.944, 6.626, 20.882], [1.29, 0.879, 16.343], [4.08, 3.294, 15.564], [6.971, 4.147, 19.045], [7.549, 5.564, 16.998], [1.785, 8.102, 14.6], [1.941, 9.435, 12.212], [9.062, 1.323, 20.256], [7.168, 6.74, 18.943], [1.981, 4.049, 17.143], [8.789, 2.496, 15.297], [3.77, 5.541, 15.859], [1.35, 9.703, 16.097], [5.357, 2.406, 17.15], [7.385, 9.238, 19.041], [0.096, 1.412, 15.271], [6.315, 0.929, 17.229], [1.31, 6.614, 16.17]]}, "structure_after_r2SCAN": {"cell_angstrom": [10.5, 10.5, 30.0], "elements": "O Si O O O Si Si Si Si O O Si O O O O Si O O O O O O Si O Si O O O O O Si O O O O Si O O Si O O Si O Si Si O O O Si Si Si Si O Si Si O Si O O O Si Si O O O O O O O O O O Hf O O O Hf Hf Hf O O O Hf O O O O Hf Hf Hf Hf O Hf Hf O O O O O Hf Hf O O O Hf Hf Hf O O O O O O O Hf O O O O O O O Hf O O Hf Hf Hf O O Hf O O O O Hf O O O O O O Hf V V O O O O O V Dy O Dy Dy O O O O Dy O O O O O V O", "tags": "100111011111110000011000110101110111101010111000010100011101000001110001222211122121211111112122112221212221222211121112211212122111221122112212111111111111111111111111", "positions_angstrom": [[4.576, 9.87, 12.168], [4.524, 10.298, 5.988], [1.972, 4.996, 6.534], [3.275, 10.468, 10.006], [4.58, 5.879, 10.436], [3.41, 2.808, 12.427], [3.104, 3.962, 7.104], [9.746, 4.922, 13.402], [5.798, 9.16, 11.361], [0.078, 7.474, 10.999], [8.316, 5.722, 13.604], [0.635, 8.994, 11.356], [2.708, 1.348, 12.164], [7.444, 3.133, 10.631], [4.598, 0.019, 7.626], [3.506, 0.895, 5.324], [0.924, 6.164, 6.999], [7.426, 4.479, 6.381], [9.435, 8.549, 8.698], [0.537, 5.891, 13.143], [7.167, 9.923, 11.752], [1.912, 10.171, 6.929], [0.801, 6.593, 8.568], [9.848, 1.529, 6.332], [9.945, 4.016, 14.679], [6.941, 4.829, 13.805], [3.828, 8.836, 5.764], [8.759, 1.472, 12.255], [4.62, 3.964, 6.437], [2.31, 3.871, 13.035], [3.851, 3.375, 10.946], [0.209, 7.837, 9.394], [3.237, 8.404, 8.282], [4.55, 2.63, 13.518], [5.98, 7.647, 11.814], [2.966, 6.52, 13.193], [3.151, 10.41, 11.629], [7.57, 10.186, 7.581], [5.747, 9.649, 17.477], [2.565, 8.672, 6.808], [9.883, 9.736, 12.041], [9.697, 3.078, 6.739], [8.306, 2.998, 11.983], [7.174, 5.749, 10.463], [5.865, 6.124, 11.368], [2.15, 1.126, 6.207], [9.974, 0.565, 7.645], [9.91, 5.659, 6.615], [6.497, 2.114, 6.968], [3.448, 4.754, 10.172], [7.138, 0.727, 6.397], [8.607, 0.065, 11.482], [8.919, 4.444, 7.087], [8.658, 4.427, 8.705], [4.135, 9.626, 8.91], [7.334, 4.396, 9.61], [5.452, 9.164, 9.757], [2.024, 5.414, 12.548], [6.092, 4.233, 8.583], [1.016, 9.245, 9.778], [2.488, 2.455, 7.103], [8.942, 10.105, 8.463], [6.124, 3.7, 7.04], [1.508, 7.546, 6.325], [8.492, 1.073, 5.553], [5.846, 5.148, 12.652], [8.745, 0.295, 9.9], [7.477, 3.281, 13.36], [3.309, 4.565, 8.569], [6.03, 0.002, 5.452], [0.724, 1.404, 5.475], [2.105, 5.321, 10.909], [3.915, 2.29, 22.819], [5.665, 3.407, 23.101], [0.418, 4.817, 22.619], [5.658, 4.778, 24.57], [2.163, 8.91, 20.992], [9.026, 2.6, 19.053], [7.526, -0.293, 20.488], [7.418, 0.824, 24.21], [7.416, 10.067, 22.628], [5.77, 8.939, 20.844], [2.164, 10.028, 24.582], [7.336, 5.118, 20.54], [7.412, 7.541, 22.811], [2.02, 0.903, 20.557], [6.488, 4.474, 15.316], [3.947, 1.099, 19.012], [3.941, -0.304, 20.458], [5.577, 2.363, 19.346], [0.409, 4.96, 20.499], [3.863, 5.003, 20.504], [3.903, 4.818, 22.619], [2.238, 2.359, 19.131], [9.169, 3.406, 23.104], [9.162, 4.781, 24.571], [2.19, 3.629, 20.914], [9.19, 6.133, 20.623], [9.17, 10.028, 24.58], [5.666, 10.029, 24.584], [5.663, 8.659, 23.111], [5.869, 7.836, 18.945], [3.912, 10.066, 22.627], [3.865, 7.979, 15.504], [0.418, 2.291, 22.821], [3.909, 6.069, 24.204], [2.166, 3.408, 23.107], [0.401, -0.338, 20.52], [0.417, 10.068, 22.623], [0.411, 7.542, 22.814], [5.669, 1.971, 24.63], [2.158, 7.221, 24.634], [7.338, 1.085, 18.72], [0.564, 6.243, 18.946], [5.634, 3.705, 20.995], [3.916, 0.822, 24.21], [5.43, 6.248, 20.333], [9.181, 8.995, 21.048], [0.377, 3.4, 19.145], [2.168, 1.971, 24.637], [5.663, 7.218, 24.632], [9.558, 4.02, 12.014], [1.137, 1.041, 17.964], [7.41, 6.071, 24.2], [3.878, 8.61, 19.116], [7.408, 4.817, 22.615], [9.287, 7.416, 18.918], [9.163, 8.659, 23.107], [0.417, 0.82, 24.211], [0.441, 8.81, 19.022], [3.984, 3.601, 19.032], [2.083, 7.587, 19.382], [7.419, 2.292, 22.816], [9.159, 7.221, 24.631], [5.764, 0.926, 20.738], [6.131, 6.959, 14.479], [2.161, 8.659, 23.107], [3.911, 7.542, 22.82], [5.804, 6.784, 17.144], [9.119, 6.762, 17.125], [2.162, 4.779, 24.581], [9.166, 1.972, 24.637], [9.018, 3.647, 20.895], [0.411, 6.073, 24.204], [2.592, 5.272, 16.957], [5.001, 6.757, 15.601], [2.909, 1.218, 15.767], [8.82, 3.1, 17.125], [7.548, 0.495, 15.83], [3.2, 6.04, 18.416], [2.214, 6.203, 20.846], [1.451, 0.54, 16.285], [4.236, 2.931, 15.575], [7.235, 3.764, 18.992], [7.735, 5.189, 17.044], [1.905, 7.733, 14.654], [1.984, 9.328, 12.206], [9.338, 0.91, 20.17], [7.42, 6.377, 18.965], [2.27, 3.624, 17.079], [8.936, 2.226, 15.173], [3.948, 5.18, 15.81], [1.491, 9.363, 16.07], [5.582, 2.025, 17.094], [7.662, 8.868, 18.991], [0.191, 1.071, 15.293], [6.562, 0.551, 17.155], [1.473, 6.206, 16.153]]}, "notes_on_the_results": {"known_limit": "Where our DFT code holds a lanthanide's 4f shell in the core, it uses pslibrary's PAW files with an added f projector. That projector was set by agreement with VASP, so a repeat in VASP isn't wholly independent. "}, "run_times": ["melt and quench of 2 cells with the learned potential PET-MAD, 64 runs (168 atoms): 2,543 to 5,725 s each on 4 vCPUs (AMD EPYC, Intel Xeon).", "r²SCAN relaxation in our DFT code, 128 runs (168 atoms): 115 to 1,198 s each on 16 vCPUs (AMD EPYC, Intel Xeon).", "HSE06 single point in our DFT code, 4 runs (168 atoms): 693 to 1,513 s each on 16 vCPUs (AMD EPYC, Intel Xeon)."]}